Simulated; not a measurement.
{"formula": "AgAu5", "space_group": "Cmmm", "property": "optical response and colour of a metal", "method": {"name": "r²SCAN", "program": "dft", "known_error": "In our tests on 21 metals, its reflectance near 633 nm missed the measured one by 4 percentage points in the median, but by 19 to 28 in copper, TiN and AuAl₂, and in an earlier test by 38 in VN."}, "notes": ["The spectrum is that of independent particles, without local fields or spin–orbit coupling. The free electrons' damping isn't calculated, but taken as 0.1 eV. The transitions between bands are smeared by 0.1 eV, and their lifetimes, which would smooth peaks and dips, are left out.", "A reflectance is a flat surface's at normal incidence, and the colour is that of its mirror reflection in daylight. They and ε are means over polarisations. The film is free-standing and has that mean ε, and the sunlight is AM1.5G. The sphere is far smaller than the wavelength, and a value for a range is a mean over photon energy. The dip is the lowest clear local minimum from 390 to 750 nm, and its place is only rough.", "r²SCAN puts the filled d bands of Au too high, so any transitions from them begin too low, in a true metal by some tenths of an eV.", "The lowest plasmon is taken as the first energy at which ε₁ rises through zero with an ε₂ under 2, or under 5 if that zero is sharp."], "structure": {"cell": {"a": 4.081, "b": 12.5, "c": 4.109}, "sites": [["Ag", "2a", 0, 0, 0], ["Au", "2c", 0.5, 0, 0.5], ["Au", "4i", 0, 0.3344, 0], ["Au", "4j", 0, 0.1663, 0.5]], "relaxed_in": "r²SCAN", "starting_structure": "a calculated one from the Alexandria database"}, "values": {"unscreened_plasma_energy_of_free_electrons_eV": 8.35, "polarisation_of_plasmon_and_onset": "none, as they are those of the mean ε", "lowest_plasmon_eV": null, "interband_onset_eV": null, "reflectance_percent": {"450 nm": 41, "550 nm": 65, "633 nm": 93, "650 nm": 94}, "permittivity_at_633_nm": {"ε1": -12, "ε2": 1.7}, "dip_in_reflectance": {"wavelength_nm": 420, "reflectance_percent": 40}, "interband_ε2": {"0.5 eV": 44, "0.75 eV": 11, "1 eV": 4.8, "1.25 eV": 2.6, "1.5 eV": 1.5, "2 eV": 0.86, "3 eV": 7.4, "5 eV": 4.4}, "plasmonic_quality_−ε1/ε2_at_633_nm": 7.0, "colour_CIELAB": {"L*": 86, "a*": 15, "b*": 27, "C*": 31}, "sunlight_absorbed_by_an_opaque_piece_percent": 19, "daylight_through_a_10_nm_film_percent": 63, "width_of_hyperbolic_range_eV": 0.0, "absorption_of_a_small_sphere_in_water_um2_per_um3": {"400 to 700 nm": 34, "700 to 1350 nm": 0.72}, "mean_interband_ε2_from_800_to_2500_nm": 8.5}, "ground_state": {"method": "r²SCAN", "program": "dft", "energy_above_hull_meV_per_atom": 2, "magnetic_order": "none"}, "notes_on_the_results": {"notes": ["The free electrons' plasma energy is 8.35 eV (8.3 along a, 8.3 along b and 8.4 along c). The mean ε₁ first rises through zero at 5.35 eV, but with an ε₂ of 4.1 that is too damped to count as a plasmon. With such a loss a zero counts only if its width is under a fifth of its energy, and this one's width is more than that energy. The mean ε has no plasmon up to 21 eV.", "Up to 8 eV, the mean ε₂ of the transitions between bands has a local peak of 8.3 at 3.3 eV. It is already over 1 at 0.3 eV, the lowest energy that is looked at, so no onset is given. But it falls under 1 higher up. Counting only energies below 5 eV, it stays there longest from 1.73 eV, and that stretch ends at 2.05 eV.", "Between 0.5 and 5 eV, a small sphere of it in water absorbs with its most prominent peak at 2.27 eV, where its cross-section for each volume is 68 μm² per μm³ and ε is −4.6 + 3.2i for the polarisation that absorbs most. The sphere's plasmon needs ε₁ near −3.5 and a small ε₂."]}, "run_times": {"this_property": ["r²SCAN single point with independent-particle optics (6 atoms, 576 k-points, 32 empty bands): 26 min on 4 vCPUs (AMD EPYC)."]}}